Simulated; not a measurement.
{"formula": "Hf2ZrC3", "space_group": "P-3m1", "property": "vacancy", "of": {"defect": "Hf vacancy", "charge": 0}, "method": {"name": "r²SCAN supercell, relaxed in a fixed cell", "program": "dft", "known_error": "In 25 pure metals the vacancy's energy was 0.3 eV from the measured one on average and up to 1.1 eV off; no alloy or metallic compound was checked, and of magnetic compounds only two oxides, whose O vacancies were 0.3 and 0.9 eV too high."}, "notes": ["It is in a supercell of 54 atoms that repeats every 9.9 Å.", "In the compound the chemical potential of Hf is at most its element's, and wherever it is lower, the vacancy costs less by as much.", "The values leave out spin–orbit coupling."], "structure": {"cell": {"a": 3.298, "c": 8.08}, "sites": [["Hf", "2d", "1/3", "2/3", 0.3346], ["Zr", "1a", 0, 0, 0], ["C", "1b", 0, 0, 0.5], ["C", "2d", "1/3", "2/3", 0.8301]], "relaxed_in": "r²SCAN", "starting_structure": "a calculated one from the Open Quantum Materials Database"}, "values": {"formation_energy_with_its_atom_put_in_its_element_eV": 8.91, "the_same_with_no_atom_moved_eV": 10.59, "may_be_far_lower_in_a_larger_supercell": true, "element_as": "hcp Hf (space group P6_3/mmc)", "change_of_net_moment_muB": 0.0}, "ground_state": {"method": "r²SCAN", "program": "dft", "energy_above_hull_meV_per_atom": 3, "magnetic_order": "none"}, "notes_on_the_results": {"notes": ["Relaxing moves the nearest atoms: 6 C by between 1.07 Å inwards and 0.14 Å outwards. That counts only the distance from the site, and the whole move is up to 2.54 Å. The distances that shorten by 0.4 Å or more, to under 3.6 Å, are 2 C–C from 3.29 to 1.35 Å, 1 C–Hf from 4.03 to 2.29 Å, 2 C–Hf from 5.20 to 2.97 Å, 1 C–Hf from 4.00 to 3.47 Å, 1 C–Zr from 4.05 to 3.56 Å, 1 C–C from 3.28 to 2.66 Å and 2 more, which may include new bonds.", "A learned potential (PET-OMat) gave DFT its first guess. It also pushed the atoms around this vacancy to look for other minima, and the lowest that it reached in that way led DFT to the form that counts. Such a search can miss a still lower one. Two further starting structures for DFT had two opposite C inside the vacancy as a dimer, which published calculations find lowest in rock-salt carbides of Ti, Zr, Hf and V, though not of Nb or Ta (Smirnova et al., arXiv:2310.04841). Those gave no lower form. In our tests on two such carbides, the dimer fell by 1.6 and 1.9 eV against the symmetric vacancy between supercells of 64 and 216 atoms. So a lone vacancy may cost less than it does here, and dimers in unlike supercells can't be compared closely. Also relaxed: the same site from a starting structure with a dimer, 0.64 eV higher (its largest move is C's 2.46 Å and its shortest new contact is C–C at 1.52 Å); the same site from a starting structure with a dimer, 0.69 eV higher (its largest move is C's 2.46 Å and its shortest new contact is C–C at 1.53 Å); the same site from the undistorted crystal, 1.01 eV higher (its largest move is C's 0.12 Å). That comparison is only on the relaxation's coarser k-points."]}, "run_times": {"this_property": ["The learned potential PET-OMat, relaxations of a supercell with a vacancy (53 atoms, 1 defect position): 26 s on 16 vCPUs (Intel Xeon).", "r²SCAN relaxation in a fixed cell, 2 runs (3×3×3 k-mesh): 86 s (54 atoms, 4 steps) and 2.0 min (53 atoms, 7 steps) on 16 vCPUs (Intel Xeon).", "r²SCAN relaxation in a fixed cell, 3 runs (53 atoms, 3×3×3 k-mesh): from 80 s (5 steps) to 2.6 min (6 steps) on 4 vCPUs, summing to 6.0 min.", "r²SCAN single point, 3 runs (53 atoms): from 99 s (3×3×3 k-mesh, spin-polarised) to 6.4 min (6×6×6 k-mesh) on 16 vCPUs (Intel Xeon), summing to 10 min.", "r²SCAN single point, 7 runs (53 atoms, 3×3×3 k-mesh): from 1.8 min to 5.6 min (spin-polarised) on 4 vCPUs (Intel Xeon), summing to 24 min.", "r²SCAN single point, 2 runs (6 atoms): 4 s (243 k-points) and 9 s (1,944 k-points) on 4 vCPUs (AMD EPYC 9R45).", "Together these used 5.8 vCPU-hours.", "Its runs, timed or not, include those on the perfect crystal, but not any shared ones behind its element's energy."]}}